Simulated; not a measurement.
{"material": "amorphous Al₂O₃", "defect": "Cr in place of Al", "method": "These results are calculated by density functional theory, in the hybrid HSE06 unless a key names another functional. The film is modelled by 6 periodic cells, with no surface, which were chosen from 8 for a low energy and a wide gap. First the learned potential PET-MAD-S 1.6 quenched them from the melt at about 60 K/ps, with springs to keep hot anions from pairing. r²SCAN then aged each by keeping whichever of over 100 local disturbances lowered it, and r²SCAN+rVV10 relaxed it to zero stress. Plain r²SCAN then relaxed its atoms once more. Each site is a random Al atom of a cell. The film only relaxes about the defect, and isn't melted or annealed with it, so an impurity that was there during growth may be bonded otherwise. Our plane-wave PAW DFT code relaxed each charge at fixed volume and spin, first in r²SCAN (500 eV) from distorted starts and from the neighbouring charges' structures, and then in HSE06 (450 eV) from the best of those, and at some sites also from the bond that two holes make in the cell with nothing added, at the k-point (¼, ¼, ¼), with Γ too for the band edges. Spin–orbit coupling and zero-point motion are left out. Charged cells have Kumagai and Oba's correction, and vertical levels that of Gake et al., both in our own code, with the film's dielectric constants from perturbation theory in r²SCAN, at Γ in one to three of its cells. A carrier that is trapped away from the defect gets a point charge of its own, even in a neutral cell. Where such a neutral has one pair and no spin, the defect's point charge is shifted by the dipole of the ions' moves. With a distant carrier the correction is rough, and can be off by more than the error stated below.", "known_error": "In our tests, mostly on vacancies, H and main-group guests in oxides and nitrides, a site's thermodynamic level in HSE06 moved by 0.05 eV in VASP at the same structures (root mean square), by 0.2 in a cell four times as large, and by 0.2 with 60% more starts, which moved a mean of six sites by 0.1. Most hardly moved, and a few by 1 eV or more. Those starts moved HSE06's vertical levels by 0.4 eV, and formation energies in both HSE06 and r²SCAN by 0.2, apart from two sites in Si₃N₄. Where we compared them, HSE06's gaps of such cells lay from about 1.5 eV under measured ones (SiO₂ and AlN) to about 1 over (Nb₂O₅), so whether a level near an edge is in a real film's gap isn't settled.", "check_against_measurements": "In HSE06, eleven vertical levels in amorphous oxides were 0.9 eV from measured absorption, photoemission and detrapping energies (root mean square), which misses our bar of 0.6, though an absorption also has the attraction that these leave out. The error in a change was 1.2 eV, against 2.1 for predicting none. HSE06's thermodynamic levels in two silicate glasses failed against redox potentials in melts: under 80% of pairs were in order, and changes were worse than predicting none. A melt compensates each charge and these cells don't, and the errors follow the defect's charge, by about 1 eV for each unit.", "definitions": "A level is the Fermi level at which two relaxed charges are equal in energy, whatever barrier lies between them. A vertical level keeps the atoms of its first charge, and has no attraction between electron and hole. Each method's edges are its own highest filled and lowest empty levels of the same cell with nothing added. They can be tail states, and they and the film's own traps can lie on the miscoordinated atoms that a fast quench leaves. U is the level at which a charge gains an electron less that at which it loses one. It is given only at sites where every carrier is on or beside the defect, and the spin on the Cr changes in both steps with no bond between anions made or broken, so its mean needn't be the difference of the mean levels. A carrier counts as spread if under about half of it lies in a sphere of 15 atoms' volume. So small a cell can't hold a shallow, hydrogen-like state. A state with no unpaired electron is spin-restricted. Each method has its own state of each charge, which is the lowest that it found before any correction, except that one with a spread carrier has to be 0.7 eV lower to count, and one with a carrier trapped elsewhere 0.5 eV. Charges that weren't tried can be lower, as the film itself can trap further carriers. A bond is any contact within 0.45 Å of the covalent radii's sum that no third atom bridges at over 80°. But two cations, or two anions, that have two N or O neighbours in common count as bonded only if they share a filled orbital near the gap. Formation energies have the Fermi level at the method's own valence edge, and exchange atoms with bcc Cr and fcc Al. They leave out what the glass itself gained, where undoing the defect shows a gain. If the Cr held all the change, its formal valence would be the charge plus 3. An atom's spin or share is that in its Voronoi cell. Where a state lists contacts between the film's cations, two that have an N or O neighbour in common appear only if they share a filled orbital near the gap. A real bond can be missing from that list.", "charges_tried": ["+3", "+2", "+1", "0", "−1"], "site": "1 of 6", "place_angstrom": [5.03, 4.35, 2.28], "bonds_of_the_Al_that_was_there_in_r2scan": "O at 1.82, O at 1.82, O at 1.83, O at 1.95, O at 1.95 Å", "the_host_cells_atoms_by_number_of_bonds_in_r2scan": {"Al": {"4": 16, "5": 25, "6": 3}, "O": {"3": 57, "4": 9}}, "structure_before_relaxing_made_from_the_r2scan_host": {"lattice_angstrom": [[10.449, 0.259, -0.019], [0.262, 10.756, 0.165], [-0.018, 0.166, 10.526]], "positions_angstrom": {"Al1": [6.58, 10.98, 6.12], "Al2": [1.52, 3.31, 2.31], "Al3": [10.37, 10.93, 10.51], "Al4": [8.77, 9.14, 6.63], "Al5": [0.96, 8.06, 4.69], "Al6": [7.98, 6.15, 5.68], "Al7": [7.41, 5.79, 0.95], "Al8": [1.61, 1.05, 4.25], "Al9": [8.69, 9.91, 3.99], "Al10": [6.87, 8.11, 9.58], "Al11": [3.22, 6.97, 6.41], "Al12": [0.59, 3.12, 9.96], "Al13": [7.49, 10.69, 8.89], "Al14": [1.97, 8.17, 0.34], "Al15": [7.81, 3.78, 6.49], "Al16": [9.69, 1.61, 2.25], "Al17": [3.84, 7.44, 8.91], "Al18": [6.01, 8.2, 6.85], "Al19": [8.77, 5.45, 8.91], "Al20": [4.64, 2.1, 4.0], "Al21": [2.36, 0.94, 8.54], "Al22": [9.95, 7.95, 9.27], "Al23": [9.3, 7.01, 3.03], "Al24": [0.28, 5.63, 0.72], "Al25": [6.92, 1.86, 1.5], "Al26": [3.53, 3.02, 10.41], "Al27": [8.29, 2.46, 8.82], "Al28": [2.07, 0.73, 1.0], "Al29": [0.48, 2.52, 6.94], "Al30": [1.43, 8.69, 7.69], "Al31": [2.34, 6.33, 3.1], "Al32": [4.79, 7.46, 1.51], "Al33": [3.37, 9.71, 3.6], "Al34": [5.03, 2.28, 7.23], "Al35": [3.55, 10.23, 6.75], "Al36": [7.92, 4.07, 3.42], "Al37": [2.69, 4.0, 5.0], "Al38": [4.94, 5.2, 5.42], "Al39": [3.0, 4.25, 7.91], "Al40": [9.11, 1.53, 5.36], "Al41": [6.05, 3.78, 9.64], "Al42": [5.94, 10.16, 3.1], "Al43": [8.3, 9.64, 1.15], "O44": [1.94, 4.58, 3.37], "O45": [7.37, 9.26, 7.85], "O46": [2.87, 2.28, 4.47], "O47": [5.61, 1.81, 5.51], "O48": [8.24, 3.07, 4.85], "O49": [7.26, 5.09, 9.97], "O50": [0.45, 1.38, 5.6], "O51": [5.01, 6.96, 5.99], "O52": [10.07, 8.86, 7.75], "O53": [2.48, 8.13, 3.67], "O54": [6.75, 4.95, 2.36], "O55": [8.8, 0.74, 9.12], "O56": [8.7, 5.3, 7.07], "O57": [3.09, 5.77, 5.11], "O58": [8.58, 5.74, 4.06], "O59": [0.42, 1.44, 0.49], "O60": [3.13, 1.2, 10.1], "O61": [4.38, 0.35, 3.52], "O62": [6.9, 3.4, 7.97], "O63": [2.2, 10.81, 2.81], "O64": [1.96, 10.34, 7.85], "O65": [0.55, 2.14, 3.14], "O66": [9.4, 3.76, 9.33], "O67": [7.03, 10.84, 1.94], "O68": [7.63, 7.79, 6.01], "O69": [8.44, 10.92, 6.26], "O70": [6.68, 4.94, 5.61], "O71": [0.93, 1.95, 8.52], "O72": [2.21, 3.86, 9.5], "O73": [0.57, 3.97, 1.0], "O74": [9.1, 6.2, 1.45], "O75": [1.55, 7.63, 6.25], "O76": [3.39, 8.48, 7.52], "O77": [3.28, 6.01, 8.01], "O78": [5.64, 2.51, 2.51], "O79": [9.16, 0.23, 1.28], "O80": [1.66, 3.81, 6.61], "O81": [7.11, 9.7, 10.31], "O82": [8.29, 7.22, 9.16], "O83": [4.59, 4.06, 4.02], "O84": [6.38, 7.2, 0.72], "O85": [4.09, 6.06, 2.31], "O86": [1.51, 6.75, 1.33], "O87": [4.86, 3.98, 0.5], "O88": [5.26, 9.76, 6.36], "O89": [4.51, 3.19, 8.81], "O90": [9.11, 2.58, 7.05], "O91": [0.46, 6.75, 3.66], "O92": [5.56, 7.6, 8.55], "O93": [9.7, 9.16, 10.57], "O94": [8.35, 2.8, 2.16], "O95": [4.81, 8.87, 2.59], "O96": [3.57, 1.15, 7.28], "O97": [8.56, 8.64, 2.68], "O98": [4.19, 3.9, 6.51], "O99": [6.98, 2.36, 10.28], "O100": [3.71, 7.99, 10.61], "O101": [1.62, 10.07, 10.91], "O102": [6.21, 0.95, 7.76], "O103": [2.65, 10.26, 5.2], "O104": [9.19, 0.72, 3.74], "O105": [2.79, 2.45, 1.48], "O106": [7.01, 10.05, 4.48], "O107": [9.82, 9.03, 5.05], "O108": [10.35, 6.18, 9.54], "O109": [1.44, 7.9, 9.27], "Cr110": [5.03, 4.35, 2.28]}}, "gap_in_hse06_ev": 5.67, "gap_in_r2scan_ev": 4.57, "levels": [{"charges": "+3/+2", "above_valence_edge_in_hse06_ev": -0.25, "below_conduction_edge_in_hse06_ev": 5.92, "above_valence_edge_in_r2scan_ev": -0.99, "notes_on_hse06": ["Here it lies below the valence edge, so charge +3 is at best metastable."]}, {"charges": "+2/+1", "above_valence_edge_in_hse06_ev": 0.26, "below_conduction_edge_in_hse06_ev": 5.41, "above_valence_edge_in_r2scan_ev": -0.08}, {"charges": "+1/0", "above_valence_edge_in_hse06_ev": 1.42, "below_conduction_edge_in_hse06_ev": 4.25, "above_valence_edge_in_r2scan_ev": 1.02}, {"charges": "0/−1", "above_valence_edge_in_hse06_ev": 4.44, "below_conduction_edge_in_hse06_ev": 1.23, "above_valence_edge_in_r2scan_ev": 3.89}], "vertical_levels": [{"from_charge": "+3", "to_charge": "+2", "above_valence_edge_in_hse06_ev": 2.12, "below_conduction_edge_in_hse06_ev": 3.55}, {"from_charge": "+2", "to_charge": "+1", "above_valence_edge_in_hse06_ev": 1.78, "below_conduction_edge_in_hse06_ev": 3.9}, {"from_charge": "+1", "to_charge": "0", "above_valence_edge_in_hse06_ev": 2.88, "below_conduction_edge_in_hse06_ev": 2.79}, {"from_charge": "0", "to_charge": "+1", "above_valence_edge_in_hse06_ev": 0.16, "below_conduction_edge_in_hse06_ev": 5.51}, {"from_charge": "0", "to_charge": "−1", "above_valence_edge_in_hse06_ev": 5.83, "below_conduction_edge_in_hse06_ev": -0.15, "notes_on_hse06": ["Here it lies within the conduction band."]}, {"from_charge": "−1", "to_charge": "0", "above_valence_edge_in_hse06_ev": 3.02, "below_conduction_edge_in_hse06_ev": 2.65}], "u_by_charge_in_hse06_ev": {"+1": 1.16, "0": 3.02}, "states_in_hse06": [{"charge": "+3", "unpaired_electrons": 2, "formation_energy_in_r2scan_ev": 2.69, "correction_included_in_hse06_ev": 2.11, "bonds_of_the_added_Cr": "O at 1.74, O at 1.80, O at 1.81, O at 1.87, O at 2.03 Å", "new_bonds_between_anions": ["O78–O87 at 1.44 Å"], "atoms_with_most_spin": [{"atom": "Cr110", "spin": 1.9}], "other_minima": [{"uncorrected_energy_over_this_in_hse06_ev": -0.03, "unpaired_electrons": 2, "carriers": "some trapped elsewhere in the film"}, {"uncorrected_energy_over_this_in_hse06_ev": 0.55, "unpaired_electrons": 0}], "unpaired_electrons_tried_in_either_method": [0, 2], "starts": {"HSE06": 4, "r²SCAN": 17}, "largest_force_ev_per_angstrom": 0.024, "relaxed_positions_of_atoms_that_moved_over_0.15_angstrom": {"Al7": [7.47, 5.9, 0.83], "Al20": [4.45, 2.06, 4.32], "Al25": [7.31, 1.7, 1.27], "Al26": [3.56, 2.77, 10.37], "Al27": [8.46, 2.39, 8.69], "Al31": [2.16, 6.43, 2.96], "Al32": [4.83, 7.62, 1.49], "Al34": [5.07, 2.2, 7.38], "Al37": [2.31, 4.08, 5.0], "Al38": [4.93, 5.1, 5.65], "Al41": [6.31, 3.63, 9.52], "O46": [2.75, 2.41, 4.59], "O55": [8.93, 0.68, 8.98], "O57": [3.17, 5.58, 5.27], "O60": [3.09, 1.05, 10.12], "O61": [4.35, 0.55, 3.45], "O72": [2.34, 3.75, 9.47], "O78": [5.65, 2.71, 1.78], "O79": [8.93, 0.46, 1.14], "O82": [8.27, 7.18, 9.36], "O83": [4.83, 3.87, 3.99], "O87": [5.1, 3.6, 0.79], "O89": [4.75, 2.98, 9.07], "O98": [4.27, 3.82, 6.76], "O99": [7.25, 2.27, 10.12], "Cr110": [5.06, 4.55, 2.4]}}, {"charge": "+2", "unpaired_electrons": 1, "carriers": "on or beside the defect", "lowest_of_the_charges_tried_at_fermi_levels": "below 0.26 eV", "formation_energy_in_r2scan_ev": 1.7, "correction_included_in_hse06_ev": 1.0, "bonds_of_the_added_Cr": "O at 1.65, O at 1.71, O at 1.78, O at 1.89, O at 2.01 Å", "atoms_with_most_spin": [{"atom": "Cr110", "spin": 1.11}, {"atom": "O87", "spin": -0.12, "from_the_added_atom_angstrom": 1.6, "bonds": "Cr at 1.65, Al at 1.97 Å"}], "other_minima": [{"uncorrected_energy_over_this_in_hse06_ev": 0.05, "unpaired_electrons": 1, "carriers": "some trapped elsewhere in the film"}, {"uncorrected_energy_over_this_in_hse06_ev": 0.05, "unpaired_electrons": 3, "carriers": "some trapped elsewhere in the film"}, {"uncorrected_energy_over_this_in_hse06_ev": 0.24, "unpaired_electrons": 1}, {"uncorrected_energy_over_this_in_hse06_ev": 0.78, "unpaired_electrons": 3}, {"uncorrected_energy_over_this_in_hse06_ev": 1.77, "unpaired_electrons": 1}], "unpaired_electrons_tried_in_either_method": [1, 3], "starts": {"HSE06": 7, "r²SCAN": 18}, "largest_force_ev_per_angstrom": 0.021, "relaxed_positions_of_atoms_that_moved_over_0.15_angstrom": {"Al7": [7.47, 5.89, 0.84], "Al27": [8.46, 2.41, 8.77], "Al31": [2.22, 6.4, 2.99], "Al37": [2.45, 4.03, 4.99], "Al38": [4.93, 5.17, 5.61], "Al41": [6.28, 3.64, 9.53], "O57": [3.14, 5.63, 5.27], "O62": [7.03, 3.33, 7.95], "O82": [8.27, 7.18, 9.32], "O87": [4.69, 4.04, 0.79], "O89": [4.72, 3.05, 9.05], "O98": [4.27, 3.85, 6.72]}}, {"charge": "+1", "unpaired_electrons": 2, "carriers": "on or beside the defect", "lowest_of_the_charges_tried_at_fermi_levels": "above 0.26 eV and below 1.42 eV", "formation_energy_in_r2scan_ev": 1.62, "correction_included_in_hse06_ev": 0.31, "bonds_of_the_added_Cr": "O at 1.81, O at 1.81, O at 1.82, O at 1.91, O at 1.99 Å", "atoms_with_most_spin": [{"atom": "Cr110", "spin": 1.95}], "unpaired_electrons_tried_in_either_method": [0, 2], "starts": {"HSE06": 2, "r²SCAN": 9}, "largest_force_ev_per_angstrom": 0.032}, {"charge": "0", "unpaired_electrons": 3, "carriers": "on or beside the defect", "lowest_of_the_charges_tried_at_fermi_levels": "above 1.42 eV and below 4.44 eV", "formation_energy_in_r2scan_ev": 2.65, "bonds_of_the_added_Cr": "O at 1.90, O at 1.91, O at 1.92, O at 1.97, O at 2.04 Å", "atoms_with_most_spin": [{"atom": "Cr110", "spin": 2.81}], "other_minima": [{"uncorrected_energy_over_this_in_hse06_ev": 0.08, "unpaired_electrons": 3}], "unpaired_electrons_tried_in_either_method": [1, 3], "starts": {"HSE06": 2, "r²SCAN": 10}, "largest_force_ev_per_angstrom": 0.037}, {"charge": "−1", "unpaired_electrons": 4, "carriers": "on or beside the defect", "lowest_of_the_charges_tried_at_fermi_levels": "above 4.44 eV", "formation_energy_in_r2scan_ev": 6.54, "correction_included_in_hse06_ev": 0.15, "bonds_of_the_added_Cr": "O at 1.96, O at 1.97, O at 2.08, O at 2.08, O at 2.20 Å", "atoms_with_most_spin": [{"atom": "Cr110", "spin": 3.65}], "unpaired_electrons_tried_in_either_method": [0, 2, 4], "starts": {"HSE06": 1, "r²SCAN": 11}, "largest_force_ev_per_angstrom": 0.018, "relaxed_positions_of_atoms_that_moved_over_0.15_angstrom": {"O83": [4.56, 4.01, 4.2], "O85": [3.95, 6.22, 2.34], "O87": [4.86, 3.99, 0.33], "Cr110": [4.78, 4.32, 2.27]}}]}